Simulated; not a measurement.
{"formula": "HfTiCSb", "space_group": "P-6m2", "property": "Mössbauer parameters", "of": {"nucleus": "121Sb"}, "method": {"name": "r²SCAN", "program": "dft", "known_error": "In our tests its isomer shifts missed 16 measured ones by 0.5 mm/s on average, and its quadrupole couplings missed 83 measured ones of various elements, three of them Sb's, by 10% in the median."}, "notes": ["The parameters are for atoms at rest. Velocities are for the γ ray of 37.13 keV. The coupling is eQVzz, for the ground level's tabulated quadrupole moment Q of −543 mb (Stone, IAEA, INDC(NDS)-0833, 2021). A site's number counts its element's sites in the structure's order.", "The isomer shift is against InSb, from the density at the nucleus by a straight line that is fitted to the measured shifts of 16 sites. In our tests that line put InSb itself at +0.47 mm/s, and not at zero. How well it ranks similar crystals hasn't been tested.", "Spin–orbit coupling is left out, which can move the gradients at and beside Hf and Sb. In our tests it moved some heavy elements' by next to nothing, and Bi's in Bi₂Se₃ by over half."], "structure": {"cell": {"a": 3.336, "c": 13.399}, "sites": [["Hf", "2g", 0, 0, 0.3292], ["Ti", "2h", "1/3", "2/3", 0.1591], ["C", "2i", "2/3", "1/3", 0.2393], ["Sb", "1a", 0, 0, 0], ["Sb", "1d", "1/3", "2/3", 0.5]], "relaxed_in": "r²SCAN", "starting_structure": "a calculated one from the Open Quantum Materials Database"}, "values": {"sites": {"Sb1": {"isomer_shift_mm_per_s": 0.17, "quadrupole_coupling_mm_per_s": 10.28, "Vzz_1e21_V_per_m2": -23.4, "asymmetry": 0, "Vzz_axis": "along c"}, "Sb2": {"isomer_shift_mm_per_s": 0.3, "quadrupole_coupling_mm_per_s": 8.36, "Vzz_1e21_V_per_m2": -19.1, "asymmetry": 0, "Vzz_axis": "along c"}}, "mean_isomer_shift_mm_per_s": 0.23}, "ground_state": {"method": "r²SCAN", "program": "dft", "energy_above_hull_meV_per_atom": 42, "magnetic_order": "none"}, "notes_on_the_results": {"notes": ["By Löwdin's projections, Sb1's valence shell holds 1.64 s and 3.65 p electrons, of which the p orbital along the axis of Vzz holds 1.38 electrons, and the two across it 1.13 each on average; Sb2's valence shell holds 1.55 s and 3.53 p electrons, of which the p orbital along the axis of Vzz holds 1.32 electrons, and the two across it 1.11 each on average. These counts move charge from anions to cations, so they compare only between sites with like neighbours, and to about 0.03 electron. In our tests such counts followed large changes of a gradient, but not always those of about 10%. In a few test crystals an s electron was worth about −19 mm/s of shift, and a p electron +1."]}, "run_times": {"this_property": ["r²SCAN single point with electric field gradients (8 atoms, 3,456 k-points): 33 s on 16 vCPUs (Intel Xeon).", "r²SCAN single point with electric field gradients (8 atoms, 1,805 k-points): 41 s on 4 vCPUs (Intel Xeon).", "r²SCAN single point (8 atoms, 900 k-points): 35 s on 4 vCPUs (Intel Xeon).", "Together these used 14 vCPU-minutes."]}}